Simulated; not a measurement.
{"material": "amorphous Zr₆₄Lu₁₈La₁₃Hf₅ oxide", "family": "amorphous high-κ oxides", "design": {"base": "Zr", "second": "Lu", "second_percent": 18, "third": "Hf", "third_percent": 5, "fourth": "La", "fourth_percent": 13, "nitrogen": 0}, "nominal_atomic_percent": {"Hf": 1.76, "La": 4.57, "Lu": 6.33, "O": 64.85, "Zr": 22.5}, "method": "One cell of this glass, which learned potentials quenched from the melt and DFT then relaxed. One cell's values scatter about the glass's. Springs kept the hot anions from pairing. So fast a quench leaves more disorder than a real glass has, and the composition may really crystallise or unmix. VASP then calculated the cells in r²SCAN+rVV10 at one k-point, without spin. A cell counts as relaxed if no force is over 0.15 eV/Å. A learned potential proposes how the ions follow a strain or a field, and directions in which it slides are pinned. That can leave one cell's modulus a fifth too high. The moduli are Voigt's averages, an upper bound. Neighbours are counted within 1.32 times the cation's usual distance to its three nearest anions, and their means are over the cations. The mean bond length averages each kind of bond's median. The formation energy is from the elements' crystals and molecules, whose runs had their own cutoff and k-meshes, with no correction. The electrons' responses are plain r²SCAN's. The spectrum is of independent electrons on a finer mesh, with the empty bands raised by HSE06's shift. Tauc's line is fitted where α is 30,000 to 200,000 per cm, and no gap is given where it ends well below the cells' lowest transitions. The index is at 633 nm, from ε∞ in a finite field, with that spectrum's dispersion.", "check_against_measurements": {"summary": "Against measurements on dense films and bulk glasses of oxides and oxynitrides, this method's mean error, and its root-mean-square error in a change, were: density 1% low and 5% (45 cases); Young's modulus 18% low and 21% (29 cases); index 1% high and 3% (34 cases); dielectric constant κ 3% low and 37% (76 cases); Tauc gap 13% low and 23% (31 cases, and 1 with no value). Over amorphous materials of all sorts, they were 1% high and 2% for 50 bond lengths, and 1% high and 13% for 53 coordination numbers. No formation energy or thermal conductivity was compared.", "properties": {"density": {"bar": "met", "least_change_taken_as_resolved": "12%"}, "Young's modulus": {"bar": "missed, with an error in a change of 21% (23% among films), against a bar of 11% and 64% for predicting no change", "least_change_taken_as_resolved": "26%"}, "refractive index": {"bar": "missed, with an error in a change of 4.1% among films, against a bar of 3.5% and 19% for predicting no change", "least_change_taken_as_resolved": "7%"}, "dielectric constant κ": {"bar": "missed, with an error in a change of 37% (45% among films), against a bar of 15% and 90% for predicting no change", "least_change_taken_as_resolved": "57%"}, "Tauc gap": {"bar": "missed, with an error in a change of 23%, against a bar of 9% and 39% for predicting no change", "least_change_taken_as_resolved": "26%"}, "mean bond length": {"bar": "missed, with an error in a change of 2.7% among films, against a bar of 2% and 22% for predicting no change", "least_change_taken_as_resolved": "4%"}, "mean coordination number": {"bar": "missed, with an error in a change of 13% (15% among films), against a bar of 10% and 69% for predicting no change", "least_change_taken_as_resolved": "17%"}}}, "known_limit": "In the comparison with measurements, five of nine films with much La or Zr had a calculated κ of 1.6 to 1.8 times the measured one, though two of LaLuO₃ had a third too little. So a rise in κ that comes from adding either may not be real.", "atoms_in_the_cell": {"Hf": 2, "La": 4, "Lu": 6, "O": 63, "Zr": 22}, "density_g_per_cm3": 6.382, "youngs_modulus_gpa": 107.254, "mean_coordination": 6.382, "mean_bond_length_angstrom": 2.198, "formation_energy_ev_per_atom": -3.695, "static_dielectric_constant": 19.863, "refractive_index": 2.117, "tauc_gap_ev": 5.252, "bulk_modulus_gpa": 91.204, "shear_modulus_gpa": 41.125, "electronic_dielectric_constant": 4.338, "hse06_gap_between_levels_at_gamma_ev": 5.279, "failures": [], "structure_from_the_learned_potential": {"cubic_cell_side_angstrom": 10.929, "positions_angstrom": {"Hf": [[9.02, 10.862, 5.239], [1.337, 0.353, 5.424]], "La": [[0.868, 6.328, 4.487], [4.719, 3.764, 3.177], [6.922, 10.722, 2.48], [3.321, 4.871, 6.481]], "Lu": [[10.01, 6.3, 1.098], [3.721, 1.436, 7.312], [5.241, 10.242, 9.696], [8.676, 3.612, 3.242], [9.358, 4.472, 9.203], [8.66, 1.258, 8.512]], "O": [[8.264, 1.426, 3.904], [10.026, 2.236, 10.022], [8.459, 5.296, 7.385], [7.516, 7.904, 8.488], [0.701, 4.648, 9.514], [6.701, 9.752, 0.254], [3.125, 2.849, 9.193], [10.479, 7.784, 2.858], [8.809, 9.319, 6.666], [10.777, 10.517, 4.142], [7.562, 2.975, 9.23], [5.109, 2.744, 6.413], [3.322, 0.909, 5.263], [2.506, 10.112, 1.714], [4.849, 8.291, 8.919], [7.398, 7.202, 5.862], [8.598, 5.884, 2.809], [10.429, 2.74, 2.207], [9.63, 10.128, 9.474], [5.318, 2.467, 0.676], [5.368, 5.363, 7.72], [9.87, 6.658, 9.45], [0.795, 5.224, 2.213], [2.436, 7.556, 2.907], [6.561, 7.472, 3.246], [2.202, 9.87, 4.215], [1.733, 2.278, 7.012], [0.874, 2.095, 4.491], [7.215, 3.807, 4.92], [10.59, 0.326, 6.658], [10.292, 4.279, 4.445], [2.941, 7.236, 5.481], [4.642, 10.452, 7.615], [8.263, 1.522, 6.487], [1.665, 8.963, 9.52], [3.137, 6.167, 10.433], [5.076, 5.618, 4.913], [2.987, 1.876, 2.457], [6.762, 4.213, 2.155], [2.537, 4.345, 4.176], [1.009, 4.99, 6.532], [7.092, 10.559, 8.648], [4.883, 9.503, 3.179], [1.359, 1.837, 0.275], [5.058, 8.441, 5.919], [2.962, 4.091, 1.401], [6.074, 5.527, 10.709], [0.25, 7.82, 7.668], [4.593, 6.199, 2.223], [8.738, 4.593, 0.375], [10.188, 2.965, 7.786], [3.648, 0.411, 10.511], [8.097, 1.628, 0.995], [8.204, 7.528, 0.712], [10.915, 10.432, 1.124], [1.086, 0.527, 9.045], [6.807, 10.656, 5.485], [1.994, 9.948, 6.906], [2.919, 6.705, 8.043], [9.866, 7.059, 5.414], [8.434, 9.548, 3.705], [0.956, 7.135, 0.399], [5.484, 1.397, 3.604]], "Zr": [[1.15, 6.724, 9.338], [0.247, 9.819, 8.079], [3.667, 0.15, 3.39], [2.519, 6.133, 1.423], [0.995, 2.607, 9.034], [4.804, 6.351, 9.373], [4.447, 7.55, 3.939], [10.135, 1.395, 0.847], [0.857, 9.343, 2.744], [9.173, 7.208, 7.326], [6.71, 5.331, 6.196], [8.541, 7.584, 3.988], [6.61, 1.841, 5.357], [3.43, 8.503, 7.103], [1.788, 10.531, 10.797], [7.104, 3.288, 0.197], [6.783, 6.22, 1.653], [0.112, 3.336, 6.018], [8.146, 8.884, 10.097], [6.636, 9.306, 6.947], [1.402, 3.277, 2.842], [3.402, 2.429, 0.228]]}}, "structure_relaxed_by_dft": {"cubic_cell_side_angstrom": 10.9, "positions_angstrom": {"Hf": [[9.016, 10.85, 5.206], [1.336, 0.334, 5.342]], "La": [[0.866, 6.313, 4.5], [4.692, 3.761, 3.222], [6.922, 10.721, 2.472], [3.28, 4.758, 6.514]], "Lu": [[9.989, 6.28, 1.106], [3.636, 1.325, 7.366], [5.257, 10.189, 9.689], [8.636, 3.579, 3.216], [9.307, 4.479, 9.197], [8.65, 1.254, 8.492]], "O": [[8.259, 1.42, 3.892], [10.002, 2.254, 10.01], [8.437, 5.289, 7.347], [7.512, 7.896, 8.476], [0.664, 4.674, 9.532], [6.736, 9.743, 0.272], [3.11, 2.938, 9.186], [10.421, 7.763, 2.843], [8.884, 9.322, 6.692], [10.763, 10.436, 4.099], [7.532, 2.965, 9.211], [5.061, 2.648, 6.485], [3.314, 0.91, 5.249], [2.563, 10.103, 1.629], [4.84, 8.23, 8.959], [7.374, 7.25, 5.879], [8.557, 5.846, 2.813], [10.406, 2.717, 2.189], [9.653, 10.128, 9.466], [5.309, 2.344, 0.672], [5.373, 5.334, 7.691], [9.826, 6.703, 9.451], [0.791, 5.219, 2.196], [2.41, 7.568, 2.895], [6.535, 7.418, 3.279], [2.232, 9.843, 4.145], [1.758, 2.392, 6.993], [0.86, 2.085, 4.472], [7.139, 3.778, 4.911], [10.588, 0.388, 6.597], [10.273, 4.26, 4.409], [2.899, 7.251, 5.477], [4.68, 10.343, 7.573], [8.261, 1.538, 6.458], [1.705, 8.942, 9.415], [3.092, 6.163, 10.411], [5.028, 5.584, 4.914], [2.962, 1.886, 2.457], [6.71, 4.177, 2.154], [2.499, 4.338, 4.198], [0.96, 4.995, 6.54], [7.104, 10.525, 8.624], [4.886, 9.476, 3.166], [1.36, 1.814, 0.258], [5.038, 8.392, 5.91], [2.968, 4.087, 1.4], [6.02, 5.443, 10.696], [0.279, 7.804, 7.621], [4.566, 6.206, 2.212], [8.686, 4.577, 0.406], [10.151, 2.974, 7.787], [3.616, 0.455, 10.308], [8.08, 1.62, 1.005], [8.147, 7.493, 0.726], [0.019, 10.38, 1.094], [1.109, 0.556, 8.942], [6.825, 10.613, 5.474], [2.011, 9.966, 6.864], [2.927, 6.634, 8.025], [9.823, 7.022, 5.396], [8.404, 9.528, 3.701], [0.955, 7.202, 0.426], [5.47, 1.404, 3.616]], "Zr": [[1.157, 6.739, 9.324], [0.223, 9.816, 7.997], [3.684, 0.172, 3.366], [2.518, 6.13, 1.427], [0.986, 2.644, 9.026], [4.771, 6.291, 9.349], [4.431, 7.557, 3.947], [10.11, 1.366, 0.842], [0.904, 9.265, 2.676], [9.167, 7.2, 7.306], [6.684, 5.347, 6.17], [8.516, 7.566, 3.967], [6.564, 1.824, 5.392], [3.395, 8.46, 7.096], [1.79, 10.507, 10.706], [7.047, 3.265, 0.205], [6.75, 6.187, 1.656], [0.088, 3.318, 6.008], [8.176, 8.852, 10.082], [6.625, 9.261, 6.923], [1.378, 3.28, 2.838], [3.39, 2.431, 0.231]]}}, "run_times": ["melt and quench on the learned potential PET-MAD-S 1.6 (with VASP's single points, to correct its pressure), 6 runs (97 to 102 atoms): 3,877 to 8,002 s each on 4 vCPUs (AMD EPYC, Intel Xeon).", "r²SCAN+rVV10 relaxation in VASP, 6 runs (97 to 102 atoms): 1,067 to 8,868 s each on 16 vCPUs (AMD EPYC, Intel Xeon).", "r²SCAN response to a field in VASP, 4 runs (97 to 102 atoms): 2,878 to 5,577 s each on 16 vCPUs (AMD EPYC).", "r²SCAN+rVV10 force constants in VASP, 4 runs (97 to 102 atoms): 886 to 1,566 s each on 16 vCPUs (AMD EPYC, Intel Xeon).", "r²SCAN+rVV10 elastic constants in VASP, 6 runs (97 to 102 atoms): 1,548 to 3,014 s each on 16 vCPUs (AMD EPYC).", "HSE06 levels in VASP, 4 runs (97 to 102 atoms): 447 to 1,025 s each on 16 vCPUs (AMD EPYC, Intel Xeon).", "r²SCAN optical spectrum in VASP, 4 runs (97 to 102 atoms): 822 to 1,597 s each on 16 vCPUs (AMD EPYC, Intel Xeon)."]}